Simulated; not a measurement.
{"formula": "Mn3Fe", "space_group": "Pmm2", "property": "magnetic ground state among collinear orders", "method": {"name": "r²SCAN", "program": "dft", "known_error": "On metals of V to Ni other than oxides and halides in our tests, it told rightly whether a magnet has a net moment or is an antiferromagnet in 82 of 96, made strong magnets' net moments 14% too large on average, and gave moments to 13 of 22 that have no magnetic order. Its competing phases and elements may have used any of our builds. Put on one zero, their energies agreed within 0.13 meV per atom in nine of ten, but about one magnetic run in fifty ended in another state."}, "notes": ["The moments are spins alone, and a site's is that within a sphere whose radius is about 0.4 of its atom's shortest bond.", "A label such as Mn1 counts that element's sites, in the structure's order.", "r²SCAN puts the magnetic metals Cr, Fe and Co too low in energy beside many of their compounds, so one that has been made can seem unstable, most of all where that element is among its competing phases.", "Plain r²SCAN's moments in the antiferromagnetic metals that we tested were about right where the measured ones are large, but 1 to 2 μB too high where those are about 2 μB or less. Plain r²SCAN also gives moments, small or large, to many metals that have no magnetic order.", "r²SCAN's large moments on Mn made several metals' volumes over 5% too large in our tests."], "caution": "Some of these results are doubtful; see the notes after them.", "structure": {"cell": {"a": 2.653, "b": 4.378, "c": 4.77}, "sites": [["Mn", "1a", 0, 0, 0], ["Mn", "1b", 0, 0.5, 0.3153], ["Mn", "1c", 0.5, 0, 0.5057], ["Fe", "1d", 0.5, 0.5, 0.8268]], "relaxed_in": "r²SCAN", "starting_structure": "a calculated one from the Alexandria database"}, "values": {"magnetic_order": "antiferromagnetic", "kind_of_order_is_decided_in_this_method": true, "net_moment_μB_per_formula_unit": 0.0, "site_moments_μB": {"Mn1": [3.57, -3.57], "Mn2": [3.7, -3.7], "Mn3": [3.65, -3.65], "Fe": [2.94, -2.94]}, "list_of_orders": [{"order": "the ground state's order (spins opposed in none of the Mn1–Mn2 pairs at 2.66 Å, none of the Fe–Mn3 pairs at 2.67 Å, none of the Fe–Mn2 pairs at 2.68 Å and all of the Mn2–Mn3 pairs at 2.72 Å)", "energy_meV_per_magnetic_atom": -79}, {"order": "spins opposed in none of the Mn1–Mn2 pairs at 2.66 Å, none of the Fe–Mn3 pairs at 2.67 Å, all of the Fe–Mn2 pairs at 2.68 Å and all of the Mn2–Mn3 pairs at 2.72 Å (2.3 μB on Fe)", "energy_meV_per_magnetic_atom": -8.4}, {"order": "spins opposed in none of the Mn1–Mn2 pairs at 2.66 Å, all of the Fe–Mn3 pairs at 2.67 Å, none of the Fe–Mn2 pairs at 2.68 Å and all of the Mn2–Mn3 pairs at 2.72 Å", "energy_meV_per_magnetic_atom": -0.8}, {"order": "parallel spins", "energy_meV_per_magnetic_atom": 0}, {"order": "Fe opposed to Mn (spins opposed in none of the Mn1–Mn2 pairs at 2.66 Å, all of the Fe–Mn3 pairs at 2.67 Å, all of the Fe–Mn2 pairs at 2.68 Å and none of the Mn2–Mn3 pairs at 2.72 Å)", "energy_meV_per_magnetic_atom": 187}]}, "ground_state": {"method": "r²SCAN", "program": "dft", "energy_above_hull_meV_per_atom": 102}, "notes_on_the_results": {"notes": ["By their coarse meshes of k-points, the list's energies can be several meV off.", "Another structure of this formula, one built by analogy with a form of FeNi₃, in space group P4/mmm, lies 53 meV per atom below the crystal.", "Spins are parallel out to 2.69 Å, and opposed in all of the Mn2–Mn3 pairs at 2.72 Å and in all of the Mn1–Mn3 pairs at 2.75 Å.", "This is the lowest state found from 55 collinear starts. The list's distances and energies, per Mn or Fe atom, are from rougher runs with fewer k-points, on one structure close to the final one. With the two compared states relaxed and with the full k-points, this state lies 48 meV per Mn or Fe atom below the state that parallel spins led to. Some spins of a parallel start turned over by themselves, so there is no relaxed parallel state to compare with. The list leaves out further states, from +38 up."]}}